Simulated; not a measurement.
{"formula": "LiPt2CdGa2", "space_group": "P-3m1", "property": "Bader charges", "method": {"name": "r²SCAN, with Bader's analysis of the density", "program": "our DFT code", "known_error": "In our tests on over 100 crystals, our DFT code's and VASP's mean charges of an element differed by 0.01 e in the median, and by about 0.3 e at most, in perchlorates, where our DFT code's match a calculation with all the electrons."}, "notes": ["A Bader charge is not an oxidation state: in a salt it's usually smaller, and in an alloy it also counts how the atoms share the space.", "Our own script averages the atoms' charges, and gives any maximum of the density on a bond between two like atoms of a non-metal or metalloid to those atoms.", "Electrons between the atoms, as in an electride, count as an atom's unless the density has a maximum there.", "The values leave out spin–orbit coupling."], "values": {"mean_charges_e": {"Li": 0.86, "Pt": -1.23, "Cd": 0.44, "Ga": 0.57}, "mean_basin_volumes_Å3": {"Li": 3.3, "Pt": 23.6, "Cd": 16.5, "Ga": 13.7}}, "structure": {"cell": {"a": 4.352, "c": 5.745}, "sites": [["Li", "1a", 0, 0, 0], ["Pt", "2d", "1/3", "2/3", 0.2587], ["Cd", "1b", 0, 0, 0.5], ["Ga", "2d", "1/3", "2/3", 0.8084]], "relaxed_in": "r²SCAN", "starting_structure": "a calculated one from the Alexandria database"}, "ground_state": {"method": "r²SCAN", "program": "our DFT code", "energy_above_hull_meV_per_atom": 10, "magnetic_order": "none"}, "run_times": {"this_property": ["Our DFT code, r²SCAN single point with Bader charges (6 atoms, 972 k-points): 8 s on 4 vCPUs (AMD EPYC)."]}}